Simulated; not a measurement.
{"formula": "ScNi", "space_group": "Pm-3m", "property": "a structure, formation energy and energy above competing phases from up to four learned potentials", "method": {"name": "a look by learned potentials, starting from the crystal as relaxed in r²SCAN", "program": "UPET 0.3.1; MACE 0.3.16; ASE 3.30", "run_in": "the learned potential PET-OMATPES", "as_run": ["Learned potentials relaxed the crystal again, with its symmetry kept, so the structure and all values here come from their relaxations and not from DFT's. They give no moments and no gap. This is PET-OMATPES's structure."], "in_general": "Up to four learned potentials, and not DFT, relax the crystal, its elements and its likeliest competing phases: PET-MAD 1.6 and PET-OMATPES, which learned r²SCAN, and PET-OMat and MACE-MPA-0, which learned PBE. The first that suits it gives the values. None has dispersion or tells magnetic orders apart. For nine in ten dense, nonmagnetic crystals, volume was within 1% of r²SCAN's, and energy above competing phases within 25 meV per atom. ASE relaxes each structure, and our own scripts compare their energies. A gas is taken as a solid, with a fixed correction to r²SCAN's gas in the potentials that learned that functional."}, "notes": ["potential | learned from | space group | volume (Å³ per atom) | formation energy (eV per atom) | height above the lowest mixture (meV per atom) | height above the formula's lowest other listed structure (meV per atom)", "Fixed settings of the potentials' relaxations of a crystal and its competing phases, unless a run says otherwise: BFGS moves the atoms and the cell together, in steps of up to 0.15 Å, until the forces are under 0.003 eV/Å or ten energies in a row lie within 0.04 meV per atom. It stops after 300 steps, or fewer in a cell of over 20 atoms, and has then settled only if its energy moved by under 2 meV per atom in the last fifth of those steps."], "structure": {"cell": {"a": 3.146}, "sites": [["Sc", "1a", 0, 0, 0], ["Ni", "1b", 0.5, 0.5, 0.5]], "relaxed_in": "r²SCAN", "starting_structure": "a measured one from the Crystallography Open Database"}, "values": {"volume_in_a_learned_potential_at_its_own_relaxed_structure_in_Å³_per_atom": 15.68, "formation_energy_in_a_learned_potential_at_its_own_relaxed_structures_in_eV_per_atom": -0.452, "energy_above_competing_phases_in_a_learned_potential_at_its_own_relaxed_structures_in_meV_per_atom": -43}, "notes_on_the_results": {"notes": ["Learned potentials relaxed the crystal again, with its symmetry kept, so the structure and all values here come from their relaxations and not from DFT's. They give no moments and no gap. This is PET-OMATPES's structure.", "Relaxed ScNi: space group Pm-3m, 2 atoms in the primitive cell, 15.68 Å³ per atom, 5.49 g/cm³", "{\"group\": \"Pm-3m\", \"cell\": {\"a\": 3.153}, \"sites\": [[\"Sc\", \"1a\", 0, 0, 0], [\"Ni\", \"1b\", 0.5, 0.5, 0.5]]}", "Neighbours: Sc has 8 Ni at 2.73 Å and 6 Sc at 3.15 Å. Ni has 8 Sc at 2.73 Å and 6 Ni at 3.15 Å.", "PET-OMATPES | r²SCAN | Pm-3m | 15.68 | −0.452 | −43 | −15", "PET-OMat | PBE | Pm-3m | 15.84 | −0.497 | −47 | −14", "MACE-MPA-0 | PBE | Pm-3m | 16.00 | −0.501 | −53 | −21", "Each potential's energies are on its own scale. It relaxed the elements too, and the listed phases that were likeliest to compete: 10 compounds of other formulas and one other structure of this formula. In PET-OMATPES the energy above these competing phases is −43 meV per atom, which is the height above the mixture.", "PET-MAD is left out, since it learned from calculations without spin. Given the above, the following numbers count as no result, and can be far off. PET-MAD, which took no step, gave a volume of 15.57 Å³ per atom, a formation energy of −0.544 eV per atom, a height of −47 meV per atom above the lowest mixture and a height of −32 meV per atom above the formula's lowest other listed structure.", "In PET-OMATPES, PET-OMat and MACE-MPA-0, the lowest mixture is 79% Sc₆Ni₅ (from Alexandria, space group Immm) and 21% ScNi₂ (from the Materials Project, space group Fd-3m), by atoms. In PET-MAD, it is 50% Sc₂Ni (structure by analogy, space group Pnma) and 50% ScNi₂ (from the Materials Project, space group Fd-3m), by atoms. In each potential, the formula's lowest other listed structure is ScNi (structure by analogy, space group Pnma).", "Relaxing the crystal took 2 steps in PET-OMATPES (from PET-OMat's result), 2 steps in PET-OMat and 2 steps in MACE-MPA-0."]}, "run_times": {"this_calculation": ["The learned potentials MACE-MPA-0, PET-MAD, PET-OMat and PET-OMATPES, relaxation in each, 16 runs: from 11 s (2 atoms) to 30 s (14 atoms) on 4 vCPUs (AMD EPYC), summing to 6.0 min."]}}